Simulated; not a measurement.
{"title": "Selective deposition: Co(CO)₃(NO) [tricarbonyl(nitrosyl)cobalt] on a layer of the inhibitor SiMe₃(NMe₂) [(dimethylamino)trimethylsilane] on methylated amorphous SiO₂ (a model of SiOCH), with 2.8 Si–CH₃ and 1.4 OH per nm²", "layer": {"each_molecule_binds_by": "SiMe₃(NMe₂) + H* → SiC₃H₉* + C₂H₇N", "molecules_in_the_full_cell": 1, "molecules_per_nm2": 0.7, "note": "The layer is taken as given here, whether or not it would form and last at a process's temperature."}, "notation": "A star marks what is bound to the surface, and an inhibitor's group is written as its formula in square brackets.", "series": [{"series": "Selective deposition: Co(CO)₃(NO) [tricarbonyl(nitrosyl)cobalt] on a layer of SiMe₃(NMe₂) [(dimethylamino)trimethylsilane] on each surface", "what_changes": "the surface"}, {"series": "Selective deposition: each precursor on a layer of SiMe₃(NMe₂) [(dimethylamino)trimethylsilane] on methylated amorphous SiO₂ (a model of SiOCH), with 2.8 Si–CH₃ and 1.4 OH per nm²", "what_changes": "the precursor"}, {"series": "Selective deposition: Co(CO)₃(NO) [tricarbonyl(nitrosyl)cobalt] on a layer of each inhibitor on methylated amorphous SiO₂ (a model of SiOCH), with 2.8 Si–CH₃ and 1.4 OH per nm²", "what_changes": "the inhibitor"}], "method": {"slab": "The slab was cut from a glass that the learned potential PET-MAD-S 1.6 quenched from the melt, and that r²SCAN+rVV10 relaxed to zero stress. Its lower part is held, and the cut bonds there are capped with H or OH. That potential chose which silanols to condense, and CH₃ then took the place of four of the six OH that were left. One OH lies in the open, and the other is sheltered, on a Si that also bears a CH₃. r²SCAN+rVV10 relaxed that, and found none of a learned potential's annealed forms lower. Learned potentials proposed the layer's packing. For this record DFT relaxed all but the 34 held atoms of the slab's 121 (Si₃₀C₇H₂₈O₅₆), in a periodic cell of 12.05 by 12.04 Å at 91° (1.45 nm²) that is 27.5 Å high.", "dft": "Plane-wave PAW DFT, with a cutoff of 540 eV (around which the plane waves fade out), the Γ point alone, Gaussian smearing of 0.01 eV and a dipole correction. Each gas is one molecule in a box, at the same cutoff. Structures were converged on r²SCAN+rVV10's own forces, to 0.05 eV/Å, or at worst 0.1, unless a doubt says otherwise, by our optimiser, in which a learned potential only chooses the next point. Each energy is then a single point with a search for lower electronic states, magnetic ones included. The values in HSE06-D3(BJ), optB88-vdW, rev-vdW-DF2 and ωB97M-V are such single points on r²SCAN+rVV10's structures, and not those methods' own minima or saddles.", "search": "The structures were proposed by the potential PET-MAD (PET-MAD-S 1.6, learned from r²SCAN without spin), with D3(BJ) added. For binding, the whole precursor was dropped on the layer from up to 32 starts, and the lowest were briefly annealed with the layer. A reaction's own start counts as bound too, unless the potential's way in to it has a hump that would hinder it. A lower start behind such a hump is noted, or listed as a reaction if it binds by over 1.8 eV. Each search's energies count from the lowest, in DFT, of a few forms of the layer alone, among them any lower one that it had itself made. These reactions were searched, unless a note says otherwise: the sort that is fastest on the clean face and up to two others, at the roomiest places that the layer leaves, and the likeliest of a few sorts of attack on the inhibitor. For each, the precursor was lowered into the layer from up to 32 starts, held with its bonds half made, and annealed. The lowest structures were climbed to saddles, or scanned along those bonds. Where the top was low, the precursor was also drawn back out by stages, to look for a higher point on its way in. DFT then converged the best path's top and its products, but didn't follow the path between them. A saddle has a negative curvature in DFT along the reacting bonds, and may have soft unstable motions besides. Where none was reached, the top is a structure that springs held, without the springs' energy, which can lie above or below the true saddle. Where the way in has a top too, the values are for the one whose free energy at 500 K is estimated to be higher, and each rate takes whichever is higher by its own method and temperature. A second learned potential also annealed some of the best structures, and its structure is used where DFT found that clearly lower. A lower pose or path, or another reaction altogether, may exist.", "states": "All of these are r²SCAN+rVV10's, unless a key names another method. An atom's number is its place in the cell, and a bonded neighbour is any atom within about 1.3 times the sum of the covalent radii, which at a saddle can be a mere contact. Energies count from the surface before the step, with any arriving gas far away. Atoms' moments are Hirshfeld's. A slab's gap and edges are those of the whole thin slab at its k-points, surface states and underside included, so they aren't the material's own. The dipole is the whole cell's, and is positive where its positive end is on top. The room above a site is the mean distance to the inhibitors' nearest heavy atom from points 1.5, 3 and 4.5 Å above it, each counted up to 6 Å. Positions are those of the precursor and the atoms that hold it, with the vacuum along +z.", "rates": "Rates are by transition-state theory, from each named method's energies on r²SCAN+rVV10's structures, with a value for each temperature. The spread is the range of the methods' logarithms. rev-vdW-DF2 and optB88-vdW are close kin, so their agreement shows little. Gases are ideal, with their translation, rigid rotation, symmetry number and spin. Vibrations from the clean face are r²SCAN+rVV10's harmonic ones for the same sort of state without the inhibitor, so they leave out any entropy that crowding takes. Estimated vibrations come from a rule of ours, which turns a gas's rigid motions into soft vibrations and is fitted to calculated ones, so their prefactors are only typical ones. On 919 calculated states, most of them outside that fit, it misses the free energy's thermal part by 12% on average (about 13-fold in a rate at 280 °C), and by far more with bulky ligands, so it's shifted to match a like calculated state where there is one. Every site is taken to cover 0.2 nm², to match the calculated one, to ignore its neighbours and to trap each molecule that strikes it while it's empty. Desorption follows from that by detailed balance. “At once” marks a constant over kT/h, about 10¹³ s⁻¹, where this theory fails and no spread is given. A reaction's rate is how fast an unreacted site is converted for good, if that were its only reaction. A product can fall back until its by-product leaves, or until a further step uses it up, which is assumed to take a second. Only the time that a site spends unreacted is counted, so a rate can exceed that step's. The rate includes the wait for a molecule, so it can't exceed the collisions, and methods that all reach that limit may still differ on the barrier. Tunnelling, other conformers and a weakly bound molecule's free gliding are left out, so the spread isn't the whole error. These are single steps on an ideal face, and not rates of growth."}, "known_errors": ["This method's transition states missed our check against measurements: r²SCAN+rVV10 put 18 of 19, mostly of small molecules on silicon and metals, lower against the gas than experiments do, and was off by 0.38 eV on average (76% of their mean size, or 3.7 decades in a rate at 250 °C), and rev-vdW-DF2 by 0.30 eV (59%). A second check judged r²SCAN+rVV10's mean errors by pass marks that we fixed beforehand. Its measurements are mostly of small molecules, and its desorptions mostly of weakly bound ones, near 200 K. The 55 free-energy barriers to desorption from metals were 22% off, mostly too high, which passes, but is no better than guessing one value for all (rev-vdW-DF2 was 30% off, mostly too low, and misses). Without Au and Ag r²SCAN+rVV10's error is 32%, which would miss. The 31 on bare oxides and graphite were 18% off, which passes (rev-vdW-DF2 was 29% off, and misses). The 20 prefactors of desorption were 1.5 decades off, mostly too high, which only just passes, but is no better than guessing one value for all. The 16 free-energy barriers to a first reaction on metals were 26% off, mostly too low, which misses (rev-vdW-DF2 was 26% off, mostly too low, and misses). The 14 free-energy barriers to a layer's decomposition on metals were 51% off, mostly too high, which misses, and is no better than guessing one value for all (rev-vdW-DF2 was 50% off, and misses). The worst was four times too high, in a perfect layer that left its fragments no free site, and 3 more layers gave no value. The 10 chances that a precursor reacts at a collision were 4.2 decades off, too high in 8, which misses, and is no better than guessing one value for all (rev-vdW-DF2 was 4.0 decades off, too high in 8, and misses). About half of those references are our estimates from the dose that saturates a face, whereas the calculation is for its best site. The 12 chances that H₂ or CH₄ reacts at a collision with a metal were 1.6 decades off, too high in 12, which passes (rev-vdW-DF2 was 1.0 decades off, too high in 10, and passes). The 43 full layers' densities were 27% off, which misses. On metals the outcome was right for 42 of 43 molecules that react on heating, and 18 of 27 that leave whole, which misses. Another 5 of its slowest cases hadn't ended. No rate was checked for a precursor of Mo, Ru or Hf, on a native oxide, or for any precursor on a layer.", "The layer is one packing in a small periodic cell, on an ideal slab, and a missing molecule repeats in every cell. A real layer has a range of gaps, and boundaries and dirt, and can spread aside to make room. A co-reactant can also change it, as by hydrolysing a silane's remaining ligands. So these numbers don't say whether a real film grows. No barrier in a layer has been checked against a measurement.", "Forty cases on layers were searched again, from another seed and with twice the effort. In r²SCAN+rVV10, 76 bound states moved by 0.06 eV on average (5% of the binding), and three were lower by 0.2 to 0.9 eV. 126 reactions' tops moved by 0.15 eV (13% of their mean distance from the gas's level): 12 were lower by 0.2 to 1.3 eV, and 14 higher by 0.2 to 1.0. So the fastest rate at 250 °C moved over a hundredfold on 17 of 75 faces. Both searches share their potentials and their rules for sites, and can miss the same path.", "Outside the rates, energies are electronic ones, extrapolated to no smearing, with no zero-point, thermal or entropy terms and no spin–orbit coupling. They hold for this slab and coverage, and the slab's size wasn't varied for this case.", "These are calculated steps on ideal slabs, and no forecast of whether or where a film grows, even where the methods agree. A rule that we built on such steps called 22 of 50 published cases of selective deposition rightly (44%), where always saying “no selectivity” gets 25.", "The SiOCH slab may not be in its lowest form. "], "doubts": ["This is one patch of 1.5 nm² of one glass, whose sites differ from each other and from other patches'. It has strained small rings, and hollows about 5 Å deep. Its methyls are all on top, where a real low-k film also has them inside, and often pores."], "on_the_full_layer": {"the_layer_alone": {"room_above_the_roomiest_site_Å": 6.0, "gap_eV": {"r²SCAN+rVV10": 5.81, "HSE06-D3(BJ)": 6.68}, "band_edges_from_the_vacuum_eV": {"r²SCAN+rVV10": {"highest_filled": -7.05, "lowest_empty": -1.24}, "HSE06-D3(BJ)": {"highest_filled": -7.72, "lowest_empty": -1.04}}, "dipole_e_Å": 0.0}, "binding": {"value": {"quantity": "adsorption energy of the whole precursor, which is negative where it binds", "eV": {"r²SCAN+rVV10": -0.55, "HSE06-D3(BJ)": -0.57, "optB88-vdW": -0.73, "rev-vdW-DF2": -0.41, "ωB97M-V": -0.58}, "agreement": "The slab's 5 methods with dispersion agree on the sign, and span 0.32 eV, or 58% of r²SCAN+rVV10's value."}, "held_by": "no bond or hydrogen bond, going by distances", "shortest_distances_Å": {"its O to the face's O": 2.82}, "height_of_its_Co_above_the_undisturbed_layer's_highest_heavy_atom_Å": -2.8, "bader_charge_of_the_bound_molecule_e": -0.01, "notes": ["In HSE06-D3(BJ) the atoms' moments differ much from r²SCAN+rVV10's in the bound precursor and the free precursor.", "In ωB97M-V the atoms' moments differ much from r²SCAN+rVV10's in the bound precursor and the free precursor."]}, "reactions": [{"sort": "loss of its CO to the gas", "equation": "Co(CO)₃(NO) → Co(CO)₂(NO)* + CO"}], "not_searched": ["No attack on the inhibitor was searched, since none of the usual sorts suits it and this precursor."], "rates": {"celsius": [150, 250, 350], "gas_pressure_Pa": 10, "log10_collisions_with_a_site_per_second": [4.3, 4.2, 4.2], "the_whole_molecule": {"vibrations": "estimated", "entropy_of_adsorption_J_per_mol_K_at_250_C_and_1_bar": -167, "desorption": {"log10_prefactor_per_second_at_250_C": 16.8, "arrhenius_activation_energy_eV_at_250_C": {"r²SCAN+rVV10": 0.44, "optB88-vdW": 0.62, "HSE06-D3(BJ)": 0.46, "ωB97M-V": 0.47}, "log10_rate_constant_per_second": {"r²SCAN+rVV10": [11.5, 12.5, "at once"], "rev-vdW-DF2": ["at once", "at once", "at once"], "optB88-vdW": [9.4, 10.8, 11.7], "HSE06-D3(BJ)": [11.2, 12.3, 13.0], "ωB97M-V": [11.1, 12.2, 12.9]}}, "log10_share_of_sites_taken_if_it_did_not_react": {"r²SCAN+rVV10": [-7.2, -8.3, -9.0], "rev-vdW-DF2": [-8.9, -9.7, -10.1], "optB88-vdW": [-5.1, -6.6, -7.5], "HSE06-D3(BJ)": [-6.9, -8.1, -8.8], "ωB97M-V": [-6.8, -8.0, -8.7], "spread": [3.8, 3.1, 2.6]}}, "reactions": [{"equation": "Co(CO)₃(NO) → Co(CO)₂(NO)* + CO"}]}}, "run_times": ["annealing of the layer with the learned potential PET-MAD and D3(BJ) (121 atoms): 353 s on 16 vCPUs (AMD EPYC).", "search for the precursor's poses on the layer with the learned potential PET-MAD and D3(BJ) (130 atoms): 1,083 s on 16 vCPUs (AMD EPYC).", "search for the precursor's reaction in the layer with the learned potential PET-MAD and D3(BJ) (130 atoms): 2,349 s on 16 vCPUs (Intel Xeon).", "r²SCAN+rVV10 relaxation of a molecule in the DFT code, with the learned potential PET-MAD choosing the steps, 2 runs (2 to 9 atoms): 14 to 257 s each on 8 vCPUs (AMD EPYC, Intel Xeon).", "r²SCAN+rVV10 single point of a molecule in the DFT code, with a search for lower electronic states, 2 runs (2 to 9 atoms): 18 to 54 s each on 8 vCPUs (AMD EPYC).", "r²SCAN+rVV10 relaxation, with the learned potential PET-MAD choosing the steps, 7 runs (121 to 130 atoms): 27 to 327 s each on 16 vCPUs (AMD EPYC, Intel Xeon).", "anneals by molecular dynamics, and relaxations with a learned potential, and not DFT, 2 runs (130 atoms): 120 to 130 s each on one shared H100.", "r²SCAN+rVV10 single point, with a search for lower electronic states, 5 runs (121 to 130 atoms): 81 to 386 s each on 16 vCPUs (AMD EPYC, Intel Xeon).", "r²SCAN+rVV10 search for a saddle in the DFT code, with the learned potential PET-MAD choosing the steps, 2 runs (130 atoms): 887 to 1,292 s each on 16 vCPUs (Intel Xeon).", "rev-vdW-DF2 single point, with a search for lower electronic states (121 atoms): 69 s on 16 vCPUs (Intel Xeon).", "optB88-vdW single point, with a search for lower electronic states (121 atoms): 55 s on 16 vCPUs (AMD EPYC).", "HSE06-D3(BJ) single point, with a search for lower electronic states (121 atoms): 25 s on one H200.", "ωB97M-V single point, with a search for lower electronic states (121 atoms): 34 s on one H200.", "rev-vdW-DF2 single point of a molecule in the DFT code, with a search for lower electronic states, 2 runs (2 to 9 atoms): 12 to 37 s each on 8 vCPUs (AMD EPYC).", "optB88-vdW single point of a molecule in the DFT code, with a search for lower electronic states, 2 runs (2 to 9 atoms): 10 to 37 s each on 8 vCPUs (AMD EPYC).", "HSE06-D3(BJ) single point of a molecule in the DFT code, with a search for lower electronic states (9 atoms): 78 s on 16 vCPUs (AMD EPYC).", "ωB97M-V single point of a molecule in the DFT code, with a search for lower electronic states (9 atoms): 125 s on 16 vCPUs (AMD EPYC).", "HSE06-D3(BJ) single point of a molecule in the DFT code, with a search for lower electronic states (2 atoms): 11 s on 8 vCPUs (AMD EPYC).", "ωB97M-V single point of a molecule in the DFT code, with a search for lower electronic states (2 atoms): 28 s on 8 vCPUs (AMD EPYC).", "rev-vdW-DF2 single points on 4 structures in the DFT code, with a search for lower electronic states (130 atoms): 621 s on 16 vCPUs (Intel Xeon).", "optB88-vdW single points on 4 structures in the DFT code, with a search for lower electronic states (130 atoms): 957 s on 16 vCPUs (Intel Xeon).", "HSE06-D3(BJ) single points on 4 structures in the DFT code, with a search for lower electronic states (130 atoms): 2,109 s on 16 vCPUs (AMD EPYC).", "a run of the DFT code that needed more memory (130 atoms): 6,378 s on 16 vCPUs (Intel Xeon).", "ωB97M-V single points on 4 structures in the DFT code, with a search for lower electronic states (130 atoms): 11,891 s on 32 vCPUs (Intel Xeon)."]}